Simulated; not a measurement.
{"material": "amorphous B₇₆N₂₄ at 2.393 g/cm³", "family": "covalent amorphous films", "design": {"base": "B", "second": "N", "second_percent": 24, "third": null, "third_percent": 0, "fourth": null, "fourth_percent": 0, "packing": 81}, "nominal_atomic_percent": {"B": 76.0, "N": 24.0}, "method": "One cell of this glass, which learned potentials quenched from the melt and DFT then relaxed. One cell's values scatter about the glass's. Springs hindered gas molecules from forming while it was hot, and where there is Si they also hinder any O from bonding to C or H. The density is an input. So fast a quench leaves far more dangling bonds than a real film has, and the composition may really crystallise or unmix. VASP then calculated the cells in r²SCAN+rVV10 at one k-point, without spin. A cell counts as relaxed if no force is over 0.15 eV/Å. A learned potential proposes how the ions follow a strain or a field, and directions in which it slides are pinned. That can leave one cell's modulus a fifth too high. The moduli are Voigt's averages, an upper bound. Neighbours are counted within 0.4 Å of the sum of their covalent radii but not across four-membered rings, and their means are over the atoms other than hydrogen. The mean bond length averages each kind of bond's median, and leaves out bonds to hydrogen. The formation energy is from the elements' crystals and molecules, whose runs had their own cutoff and k-meshes, with no correction. The electrons' responses are plain r²SCAN's. The spectrum is of independent electrons on a finer mesh, with the empty bands raised by HSE06's shift. The index is at 633 nm, from ε∞ in a finite field, with that spectrum's dispersion. A defect's absorption can pull a cell's index below √ε∞.", "check_against_measurements": {"summary": "Against measurements on deposited films, at their measured densities, this method's mean error, and its root-mean-square error in a change, were: Young's modulus 15% high and 31% (9 cases, and 4 with no value); index 31% high and 76% (10 cases, and 7 with no value); dielectric constant κ 4% low and 23% (13 cases, and 1 with no value). Over amorphous materials of all sorts, they were 1% high and 2% for 50 bond lengths, and 1% high and 13% for 53 coordination numbers. The index did no better than predicting no change. No formation energy or thermal conductivity was compared.", "properties": {"Young's modulus": {"bar": "missed, with an error in a change of 31%, against a bar of 22% and 143% for predicting no change", "least_change_taken_as_resolved": "37%"}, "dielectric constant κ": {"bar": "missed, with an error in a change of 23%, against a bar of 15% and 40% for predicting no change", "least_change_taken_as_resolved": "27%"}, "mean bond length": {"bar": "missed, with an error in a change of 2.7% among films, against a bar of 2% and 22% for predicting no change", "least_change_taken_as_resolved": "4%"}, "mean coordination number": {"bar": "missed, with an error in a change of 13% (15% among films), against a bar of 10% and 69% for predicting no change", "least_change_taken_as_resolved": "17%"}}, "failed": {"refractive index": "an error in a change of 76%, against a bar of 3.5% and 18% for predicting no change"}}, "atoms_in_the_cell": {"B": 76, "N": 24}, "density_g_per_cm3": 2.393, "youngs_modulus_gpa": 272.676, "mean_coordination": 4.34, "mean_bond_length_angstrom": 1.673, "formation_energy_ev_per_atom": -0.255, "pressure_gpa": 1.822, "bulk_modulus_gpa": 169.233, "shear_modulus_gpa": 110.713, "failures": [], "structure_from_the_learned_potential": {"cubic_cell_side_angstrom": 9.296, "positions_angstrom": {"B": [[1.026, 4.212, 5.462], [0.477, 7.07, 5.889], [3.267, 0.179, 7.587], [0.801, 8.667, 5.843], [8.87, 1.789, 5.227], [5.707, 0.694, 3.627], [3.748, 2.413, 5.61], [5.88, 6.789, 8.324], [2.427, 1.609, 6.576], [2.32, 9.191, 6.167], [5.85, 6.929, 3.261], [1.523, 2.196, 2.848], [2.624, 4.895, 5.301], [1.052, 2.362, 0.461], [4.128, 6.405, 1.564], [6.301, 7.831, 1.255], [3.911, 1.244, 0.262], [8.013, 1.177, 0.44], [4.234, 0.611, 2.572], [6.432, 2.109, 4.015], [8.831, 7.154, 8.277], [6.086, 0.016, 8.47], [4.422, 5.052, 5.756], [6.582, 6.27, 4.481], [0.365, 7.96, 4.258], [7.994, 8.543, 3.808], [6.963, 4.115, 6.187], [0.989, 2.54, 5.996], [9.032, 4.526, 4.277], [8.233, 6.093, 4.163], [7.599, 3.563, 4.514], [0.952, 1.555, 4.273], [7.027, 2.965, 7.393], [3.862, 8.228, 6.39], [8.921, 7.124, 2.938], [5.021, 6.533, 6.828], [3.125, 5.905, 8.788], [3.393, 3.456, 8.897], [9.16, 5.541, 5.686], [8.265, 4.908, 7.114], [0.692, 0.244, 1.462], [8.797, 5.332, 2.765], [4.622, 3.021, 1.729], [5.076, 0.234, 7.066], [5.288, 1.548, 5.863], [4.227, 1.038, 4.428], [1.476, 4.556, 3.711], [5.46, 4.668, 0.037], [1.725, 5.938, 6.489], [6.599, 6.905, 6.047], [2.899, 8.161, 3.412], [6.546, 8.739, 2.959], [6.955, 2.431, 5.76], [8.159, 6.614, 6.733], [2.25, 5.994, 3.102], [6.025, 2.466, 8.816], [2.538, 1.152, 4.927], [1.39, 7.487, 2.896], [8.991, 8.13, 7.057], [6.883, 3.839, 1.994], [7.709, 5.629, 0.522], [3.419, 4.003, 2.406], [2.874, 8.335, 0.834], [6.362, 8.079, 4.545], [8.358, 1.898, 6.788], [7.873, 8.395, 2.013], [5.995, 5.342, 5.716], [8.71, 0.333, 6.383], [8.617, 2.947, 8.18], [0.145, 7.245, 1.337], [3.385, 8.797, 4.851], [5.101, 9.101, 5.341], [4.087, 1.722, 7.197], [3.389, 6.459, 6.052], [9.142, 0.232, 4.627], [1.232, 4.454, 8.398]], "N": [[3.415, 5.478, 2.437], [6.465, 5.605, 9.023], [4.358, 2.304, 8.576], [4.334, 1.611, 1.579], [6.751, 3.281, 3.314], [5.839, 3.514, 0.929], [3.663, 3.899, 5.509], [2.176, 3.491, 2.922], [4.049, 4.718, 8.926], [8.773, 6.601, 0.233], [3.202, 0.126, 9.101], [1.935, 3.35, 9.088], [1.915, 5.646, 7.964], [3.385, 6.941, 0.425], [6.141, 8.006, 9.086], [1.299, 8.191, 1.409], [6.647, 1.156, 9.187], [8.565, 0.192, 1.295], [3.464, 8.729, 2.251], [8.973, 2.201, 0.041], [5.443, 6.852, 1.915], [1.42, 1.495, 1.574], [7.887, 4.829, 1.716], [9.145, 4.271, 8.072]]}}, "structure_relaxed_by_dft": {"cubic_cell_side_angstrom": 9.296, "positions_angstrom": {"B": [[1.126, 4.282, 5.409], [0.487, 7.088, 5.858], [3.259, 0.181, 7.617], [0.823, 8.674, 5.859], [8.974, 1.757, 5.37], [5.647, 0.828, 3.521], [3.765, 2.43, 5.601], [5.927, 6.745, 8.309], [2.457, 1.626, 6.607], [2.323, 9.218, 6.181], [5.895, 7.093, 3.248], [1.472, 2.252, 2.81], [2.719, 4.943, 5.266], [1.066, 2.296, 0.4], [4.144, 6.445, 1.56], [6.373, 7.783, 1.171], [3.917, 1.232, 0.297], [7.997, 1.122, 0.43], [4.14, 0.586, 2.58], [6.334, 2.217, 4.014], [8.882, 7.064, 8.256], [6.068, 9.288, 8.464], [4.504, 5.059, 5.554], [6.592, 6.281, 4.443], [0.485, 8.08, 4.211], [7.981, 8.575, 3.884], [6.942, 4.119, 6.264], [1.21, 2.589, 5.849], [9.022, 4.517, 4.33], [8.251, 6.058, 4.126], [7.54, 3.693, 4.567], [0.983, 1.595, 4.254], [6.947, 2.906, 7.413], [3.832, 8.229, 6.391], [8.91, 7.159, 2.96], [5.063, 6.486, 6.844], [3.117, 5.885, 8.79], [3.394, 3.442, 8.907], [9.221, 5.584, 5.686], [8.294, 4.935, 7.108], [0.639, 0.271, 1.506], [8.939, 5.29, 2.771], [4.598, 3.027, 1.767], [5.02, 0.194, 7.087], [5.26, 1.519, 5.861], [4.214, 1.052, 4.444], [1.334, 4.61, 3.532], [5.468, 4.646, 0.061], [1.738, 5.853, 6.47], [6.645, 6.917, 6.059], [2.829, 8.15, 3.429], [6.5, 8.783, 3.16], [6.871, 2.436, 5.756], [8.187, 6.618, 6.738], [2.226, 6.027, 3.048], [5.989, 2.452, 8.861], [2.539, 1.193, 4.944], [1.35, 7.564, 2.837], [9.148, 8.108, 7.115], [6.906, 3.86, 2.02], [7.754, 5.559, 0.513], [3.387, 4.048, 2.403], [2.834, 8.322, 0.825], [6.372, 8.079, 4.674], [8.069, 1.754, 6.784], [7.799, 8.425, 2.085], [6.06, 5.371, 5.702], [8.712, 0.296, 6.396], [8.599, 2.867, 8.135], [0.118, 7.247, 1.313], [3.369, 8.804, 4.849], [5.08, 9.081, 5.353], [4.095, 1.705, 7.227], [3.469, 6.427, 6.064], [9.153, 0.277, 4.646], [1.231, 4.381, 8.373]], "N": [[3.415, 5.522, 2.441], [6.497, 5.556, 9.024], [4.371, 2.294, 8.611], [4.291, 1.618, 1.636], [6.718, 3.394, 3.369], [5.838, 3.509, 0.988], [3.713, 3.897, 5.367], [2.127, 3.541, 2.844], [4.052, 4.702, 8.956], [8.807, 6.538, 0.243], [3.183, 0.132, 9.122], [1.938, 3.306, 9.069], [1.909, 5.577, 7.946], [3.357, 6.934, 0.414], [6.233, 7.97, 9.028], [1.256, 8.219, 1.352], [6.609, 1.126, 9.214], [8.51, 0.245, 1.404], [3.428, 8.695, 2.248], [9.009, 2.063, 9.205], [5.46, 6.918, 1.89], [1.384, 1.509, 1.57], [7.956, 4.78, 1.714], [9.149, 4.167, 7.991]]}}, "run_times": ["melt and quenches on learned NEPs in LAMMPS, and an anneal on PET-MAD-S 1.6, 6 runs (100 atoms): 3,019 to 3,455 s each on 4 vCPUs (Intel Xeon).", "r²SCAN+rVV10 relaxation in VASP, 5 runs (100 atoms): 280 to 943 s each on 16 vCPUs (AMD EPYC, Intel Xeon).", "r²SCAN response to a field in VASP, with no result: 4,166 s on 16 vCPUs (AMD EPYC).", "r²SCAN+rVV10 elastic constants in VASP, 4 runs (100 atoms): 737 to 1,116 s each on 16 vCPUs (AMD EPYC).", "HSE06 levels in VASP, 2 runs (100 atoms): 65 to 125 s each on 16 vCPUs (AMD EPYC).", "r²SCAN optical spectrum in VASP, 2 runs (100 atoms): 190 to 654 s each on 16 vCPUs (AMD EPYC, Intel Xeon).", "r²SCAN response to a field in VASP (100 atoms): 644 s on 16 vCPUs (Intel Xeon).", "r²SCAN+rVV10 force constants in VASP (100 atoms): 594 s on 16 vCPUs (AMD EPYC)."]}